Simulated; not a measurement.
{"material": "amorphous SiO₂/largely crystalline HfO₂ with an oxide layer of 50% B and 50% Zr", "family": "dipole layers between amorphous silica and largely crystalline hafnia", "design": {"dopant": "B", "codopant": "Zr", "share": 50}, "added_cations_1e14_per_cm2": {"B": 3.63, "Zr": 3.63}, "method": "Learned potentials made this structure. NEP89 quenched the two films, and PET-MAD relaxed them, and then, with every mass set to 25 u, melted the middle of the stack at 5000 K, held it at 3200 K for 4.5 ps, cooled it to 1400 K in 9 ps and then to 100 K, and relaxed it. r²SCAN at 500 eV (PAW, Γ point, dipole correction) then relaxed it for up to 12 steps, towards 0.12 eV/Å. Atoms tagged 0 stayed where the potentials put them, and those tagged 2 moved as one body. The undoped stacks' and crystalline oxides' values were calculated beforehand in the DFT code, with the same PAW files. A threshold shift is the vacuum step of a blank, which is the same stack with a layer of HfO₂, less this stack's.", "check_against_measurements": "This method missed its check: for six elements, differences between mean shifts were 0.32 V off, where 0.25 was allowed and predicting no change gives 0.44. That supports a large change's direction, and not its size. The other quantities are unchecked. No measured shift was compared for B. No measured shift was compared for Zr.", "limits": "There is no silicon channel, gate metal or fixed charge, and the layer was put at the interface by hand. The potentials have no explicit long-range electrostatics. PET-MAD's energies favour large dipoles more than r²SCAN's do, so it probably exaggerates differences between layers. The slab's free faces can set its gap. The melt's height is fixed by an assumed volume for each oxide, which the added thickness mostly repeats.", "note": "This is one small glass. Its step scatters from glass to glass by 0.6 to 1.2 V, depending on the layer, so only the mean of many is a prediction. A state's shares are as the DFT code divides it among the atoms, and another division would give other shares.", "zero_of_the_shifts": "The blank only adds HfO₂ to HfO₂, which should shift nothing, yet its vacuum step lies 0.26 ± 0.05 V from that of the stack with no layer, for an unknown cause. So the zero of these shifts is unsure by about that much, and those from the blank were mostly more negative than the measured ones. This layer's mean shift is negative from the blank and positive from the stack with no layer, so the calculation doesn't show which way it moves a threshold.", "threshold_shift_of_all_cells_V": {"mean": -0.126, "standard_error": 0.064, "cells": 127, "mean_from_the_stack_with_no_layer": 0.138}, "r2SCAN": {"vacuum_step_hafnia_less_silica_eV": -1.732, "slab_gap_eV": 3.562, "highest_filled_state_shares": {"Si": 0.01, "O": 0.95, "Hf": 0.01, "Zr": 0.01, "B": 0.02}, "lowest_empty_state_shares": {"Si": 0.0, "O": 0.45, "Hf": 0.54, "Zr": 0.0, "B": 0.0}, "threshold_shift_V": 0.88, "largest_force_left_eV_per_angstrom": 0.067, "dopants": {"B": {"effective_coordination_number": 2.96, "oxygen_bond_angstrom": 1.375, "share_of_its_oxygens_on_Si": 0.08, "share_of_its_oxygens_on_Hf": 0.83}, "Zr": {"effective_coordination_number": 5.28, "oxygen_bond_angstrom": 2.078, "share_of_its_oxygens_on_Si": 0.1, "share_of_its_oxygens_on_Hf": 0.85}}, "Si_O_Si_bridges": 46, "oxygens_on_one_Si": 4, "O_O_bonds": 0}, "structure_from_the_learned_potentials": {"cell_angstrom": [10.5, 10.5, 29.0], "elements": "Si O Si O O O O O O Si O O O O Si Si O Si O Si O O O O Si O Si Si O O Si O O Si Si Si O O O Si O Si O O O Si Si Si Si O O O O O O O O O O O Si Si O O Si O O Si O O O O O O O Hf Hf O O Hf O O O Hf O O Hf O Hf O O Hf O Hf O O Hf Hf O O Hf O O Hf O O O O Hf Hf Hf O O O O O Hf O Hf O O O O O O O O Hf Hf O O O Hf Hf Hf O O O O O O Hf Hf O O O O O O O O Zr O B O Zr O Zr O B B O B Zr O O", "tags": "0001010000110101000111100111100111110110010100100001100100011101111000111121211111212121212121111122121121212222111221222221121112212212122212221111111111111111111111", "positions_angstrom": [[9.522, 5.212, 6.486], [1.116, 10.161, 7.696], [8.882, 2.516, 6.479], [2.206, 9.635, 11.776], [2.77, 6.05, 5.653], [8.112, 3.23, 12.479], [8.828, 3.955, 5.702], [6.67, 3.954, 9.052], [2.35, 8.626, 5.771], [1.227, 9.735, 6.106], [0.297, 7.94, 12.597], [9.544, 5.464, 12.606], [7.623, 1.512, 6.212], [4.54, 8.325, 10.088], [9.323, 7.994, 6.425], [3.37, 4.408, 9.236], [2.025, 3.406, 5.391], [4.542, 7.228, 8.936], [2.175, 1.933, 7.441], [3.129, 0.267, 11.057], [8.471, 1.119, 10.731], [0.79, 1.76, 9.644], [2.676, 1.757, 11.507], [5.944, 7.46, 8.117], [6.15, 8.318, 6.737], [4.676, 10.429, 11.455], [9.495, 7.085, 12.217], [10.201, 8.011, 9.545], [2.894, 0.245, 9.443], [8.635, 5.38, 7.853], [1.447, 2.0, 5.984], [6.977, 9.494, 10.416], [6.208, 2.211, 11.014], [6.752, 6.959, 12.94], [8.335, 4.669, 11.801], [1.487, 2.676, 10.83], [1.71, 0.561, 5.263], [4.284, 3.11, 9.498], [5.79, 8.081, 12.297], [3.375, 7.465, 6.221], [9.518, 6.581, 5.643], [7.543, 1.821, 11.876], [7.717, 8.217, 6.318], [4.21, 5.768, 9.59], [3.365, 7.484, 7.847], [2.111, 4.739, 6.367], [1.68, 8.117, 11.728], [8.258, 4.146, 8.828], [6.875, 0.624, 7.378], [3.033, 4.495, 7.662], [9.944, 7.774, 7.931], [7.471, 0.903, 13.203], [0.404, 2.983, 11.95], [5.924, 9.937, 6.83], [8.842, 2.826, 8.076], [9.697, 9.504, 9.936], [4.935, 7.755, 5.766], [0.576, 4.932, 6.865], [10.242, 9.147, 5.737], [1.228, 7.807, 10.15], [8.29, 10.28, 9.84], [5.807, 2.663, 9.508], [5.98, 1.523, 8.37], [9.301, 7.094, 10.581], [5.546, 9.109, 11.084], [8.844, 4.395, 10.295], [8.229, 7.664, 13.039], [1.67, 0.915, 8.594], [10.326, 1.927, 6.107], [8.086, 10.448, 8.223], [2.073, 4.066, 10.159], [2.722, 7.169, 12.555], [8.591, 5.793, 20.092], [1.847, 2.307, 14.514], [1.401, 4.73, 23.732], [2.103, 1.197, 16.082], [8.406, 6.175, 22.202], [8.469, 1.413, 20.138], [1.347, 6.311, 20.148], [10.24, 1.198, 18.933], [10.338, 5.819, 17.765], [1.44, 1.253, 20.024], [6.649, 2.339, 21.726], [5.226, 4.767, 18.525], [1.394, 2.286, 23.67], [9.536, 2.618, 15.116], [3.15, 3.582, 23.308], [3.127, 0.303, 17.937], [6.651, 3.589, 23.313], [3.88, 3.74, 19.413], [4.904, 9.98, 23.729], [3.244, 1.871, 19.311], [10.148, 7.582, 21.711], [4.889, 9.997, 17.23], [1.88, 5.067, 13.267], [4.919, 1.055, 20.086], [9.843, 3.77, 16.826], [7.938, 1.197, 15.103], [6.654, 10.309, 21.916], [8.407, 9.987, 23.727], [8.573, 3.798, 20.262], [3.154, 5.053, 21.917], [5.445, 1.805, 17.608], [6.687, 1.453, 19.158], [10.15, 10.308, 21.905], [4.948, 6.236, 20.03], [3.149, 2.332, 21.721], [4.451, 8.61, 18.96], [4.904, 0.923, 22.207], [10.154, 8.836, 23.295], [1.402, 0.92, 22.194], [10.143, 2.336, 21.715], [1.286, 10.014, 15.497], [10.061, 9.777, 18.579], [6.814, 10.249, 16.092], [8.402, 2.294, 23.678], [4.904, 6.171, 22.205], [3.326, 2.732, 17.103], [3.155, 8.834, 23.299], [6.664, 7.587, 21.72], [3.158, 7.58, 21.716], [3.156, 10.305, 21.908], [4.898, 4.732, 23.737], [3.388, 6.046, 17.639], [1.469, 7.797, 18.173], [1.403, 7.539, 23.664], [9.8, 3.38, 18.895], [1.391, 6.509, 16.49], [10.188, 7.155, 19.202], [8.414, 7.543, 23.677], [6.653, 5.06, 21.923], [0.63, 4.779, 15.664], [8.402, 0.927, 22.2], [1.403, 6.166, 22.198], [3.031, 7.185, 19.323], [4.897, 2.289, 23.682], [8.361, 1.21, 17.639], [4.909, 7.54, 23.675], [8.403, 4.737, 23.734], [10.153, 5.053, 21.913], [6.034, 6.673, 17.763], [6.659, 8.837, 23.305], [10.149, 3.583, 23.304], [1.405, 9.98, 23.719], [6.739, 2.727, 15.392], [6.576, 9.879, 18.653], [7.021, 5.632, 11.983], [2.937, 6.431, 14.901], [6.851, 3.578, 19.22], [5.566, 4.492, 16.478], [0.624, 1.985, 17.286], [4.86, 6.571, 15.893], [7.957, 4.352, 16.64], [4.405, 2.005, 16.71], [9.405, 9.869, 15.622], [8.356, 9.628, 17.408], [4.516, 8.46, 16.136], [6.32, 7.803, 19.376], [4.239, 1.011, 15.766], [6.791, 3.862, 16.127], [0.174, 9.256, 15.555], [8.294, 7.944, 18.664], [2.508, 6.204, 13.542], [0.612, 3.596, 13.823], [6.101, 6.52, 14.349], [0.267, 7.886, 15.663]]}, "structure_after_r2SCAN": {"cell_angstrom": [10.5, 10.5, 29.0], "elements": "Si O Si O O O O O O Si O O O O Si Si O Si O Si O O O O Si O Si Si O O Si O O Si Si Si O O O Si O Si O O O Si Si Si Si O O O O O O O O O O O Si Si O O Si O O Si O O O O O O O Hf Hf O O Hf O O O Hf O O Hf O Hf O O Hf O Hf O O Hf Hf O O Hf O O Hf O O O O Hf Hf Hf O O O O O Hf O Hf O O O O O O O O Hf Hf O O O Hf Hf Hf O O O O O O Hf Hf O O O O O O O O Zr O B O Zr O Zr O B B O B Zr O O", "tags": "0001010000110101000111100111100111110110010100100001100100011101111000111121211111212121212121111122121121212222111221222221121112212212122212221111111111111111111111", "positions_angstrom": [[9.522, 5.212, 6.486], [1.116, 10.161, 7.696], [8.882, 2.516, 6.479], [2.096, 9.761, 11.747], [2.77, 6.05, 5.653], [8.031, 3.301, 12.418], [8.828, 3.955, 5.702], [6.67, 3.954, 9.052], [2.35, 8.626, 5.771], [1.227, 9.735, 6.106], [0.326, 7.944, 12.554], [9.506, 5.506, 12.592], [7.623, 1.512, 6.212], [4.531, 8.363, 10.059], [9.323, 7.994, 6.425], [3.357, 4.428, 9.23], [2.025, 3.406, 5.391], [4.542, 7.228, 8.936], [2.175, 1.933, 7.441], [3.088, 0.349, 11.059], [8.457, 1.2, 10.677], [0.768, 1.759, 9.626], [2.634, 1.84, 11.489], [5.944, 7.46, 8.117], [6.15, 8.318, 6.737], [4.612, 10.466, 11.478], [9.502, 7.131, 12.181], [10.183, 8.051, 9.525], [2.91, 0.291, 9.442], [8.635, 5.38, 7.853], [1.447, 2.0, 5.984], [6.93, 9.596, 10.407], [6.144, 2.212, 10.985], [6.762, 7.06, 12.889], [8.291, 4.734, 11.757], [1.439, 2.724, 10.783], [1.71, 0.561, 5.263], [4.261, 3.125, 9.476], [5.79, 8.172, 12.272], [3.375, 7.465, 6.221], [9.518, 6.581, 5.643], [7.501, 1.879, 11.808], [7.717, 8.217, 6.318], [4.207, 5.778, 9.601], [3.365, 7.484, 7.847], [2.111, 4.739, 6.367], [1.667, 8.219, 11.647], [8.258, 4.146, 8.828], [6.875, 0.624, 7.378], [3.033, 4.495, 7.662], [9.944, 7.774, 7.931], [7.422, 0.976, 13.132], [0.328, 3.069, 11.862], [5.924, 9.937, 6.83], [8.842, 2.826, 8.076], [9.66, 9.525, 9.964], [4.935, 7.755, 5.766], [0.576, 4.932, 6.865], [10.242, 9.147, 5.737], [1.221, 7.891, 10.089], [8.272, 10.328, 9.836], [5.778, 2.676, 9.479], [5.98, 1.523, 8.37], [9.308, 7.109, 10.555], [5.505, 9.18, 11.057], [8.85, 4.44, 10.28], [8.248, 7.737, 12.996], [1.67, 0.915, 8.594], [10.326, 1.927, 6.107], [8.086, 10.448, 8.223], [2.035, 4.103, 10.116], [2.788, 7.317, 12.402], [8.508, 6.128, 19.868], [1.82, 2.587, 14.342], [1.287, 5.093, 23.501], [2.018, 1.453, 15.878], [8.292, 6.538, 21.971], [8.38, 1.736, 19.906], [1.237, 6.671, 19.926], [10.136, 1.47, 18.689], [10.271, 6.144, 17.571], [1.325, 1.58, 19.799], [6.535, 2.702, 21.495], [5.198, 5.062, 18.372], [1.281, 2.649, 23.438], [9.474, 2.911, 14.96], [3.036, 3.945, 23.077], [3.044, 0.592, 17.73], [6.537, 3.952, 23.082], [3.813, 4.053, 19.195], [4.79, 10.344, 23.498], [3.133, 2.193, 19.061], [10.034, 7.945, 21.48], [4.816, 10.277, 16.995], [1.871, 5.25, 13.088], [4.815, 1.408, 19.859], [9.772, 4.094, 16.628], [7.873, 1.506, 14.976], [6.54, 10.672, 21.684], [8.293, 10.35, 23.495], [8.554, 4.133, 20.05], [3.04, 5.416, 21.686], [5.38, 2.112, 17.385], [6.588, 1.778, 18.944], [10.037, 10.671, 21.674], [4.849, 6.568, 19.823], [3.035, 2.695, 21.49], [4.367, 8.923, 18.727], [4.79, 1.286, 21.975], [10.04, 9.199, 23.064], [1.288, 1.283, 21.963], [10.029, 2.699, 21.484], [1.172, 10.302, 15.254], [9.96, 10.032, 18.385], [6.714, 10.536, 15.924], [8.288, 2.657, 23.447], [4.79, 6.534, 21.974], [3.232, 3.004, 16.911], [3.042, 9.197, 23.068], [6.55, 7.95, 21.489], [3.044, 7.943, 21.485], [3.042, 10.668, 21.677], [4.784, 5.096, 23.506], [3.288, 6.358, 17.439], [1.401, 8.137, 17.948], [1.29, 7.902, 23.433], [9.74, 3.685, 18.679], [1.325, 6.803, 16.298], [10.105, 7.527, 18.96], [8.3, 7.906, 23.446], [6.539, 5.423, 21.692], [0.565, 5.077, 15.476], [8.288, 1.29, 21.969], [1.289, 6.53, 21.967], [2.939, 7.513, 19.097], [4.783, 2.652, 23.451], [8.296, 1.504, 17.4], [4.795, 7.903, 23.444], [8.289, 5.1, 23.502], [10.039, 5.417, 21.681], [5.938, 6.979, 17.574], [6.545, 9.2, 23.074], [10.036, 3.946, 23.073], [1.291, 10.344, 23.488], [6.676, 3.05, 15.18], [6.494, 10.194, 18.466], [7.009, 5.734, 11.926], [2.875, 6.645, 14.738], [6.803, 3.897, 19.026], [5.493, 4.762, 16.335], [0.551, 2.26, 17.083], [4.777, 6.837, 15.745], [7.89, 4.673, 16.433], [4.317, 2.291, 16.505], [9.304, 10.141, 15.431], [8.247, 9.892, 17.193], [4.44, 8.743, 15.895], [6.228, 8.132, 19.173], [4.154, 1.298, 15.559], [6.719, 4.173, 15.938], [0.072, 9.532, 15.346], [8.173, 8.232, 18.416], [2.507, 6.376, 13.385], [0.55, 3.847, 13.668], [6.12, 6.645, 14.303], [0.178, 8.167, 15.473]]}, "run_times": ["melt and quench of 2 cells with the learned potential PET-MAD, 64 runs (166 atoms): 2,030 to 6,661 s each on 4 vCPUs (AMD EPYC, Intel Xeon).", "r²SCAN relaxation, 127 runs (166 atoms): 93 to 760 s each on 16 vCPUs (AMD EPYC, Intel Xeon).", "HSE06 single point, 4 runs (166 atoms): 392 to 608 s each on 16 vCPUs (AMD EPYC)."]}